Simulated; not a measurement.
{"material": "amorphous In₀.₈Ga₀.₂O₁.₅ on InP", "family": "amorphous insulators on silicon, germanium and other cubic channels", "design": {"channel": "InP", "host": "In", "guest": "Ga", "share": 0.2, "nitrogen": 0}, "what": "one periodic stack of amorphous In₀.₈Ga₀.₂O₁.₅ and InP(001), with two interfaces", "formula": "Ga13In101O111P40", "method": "A stack is periodic, with two abrupt interfaces on InP(001), and has no native oxide, interlayer, hydrogen or fixed charge. Both of the channel's faces end in In. The insulator has just enough extra anions to take the electrons of the faces' cut bonds. The insulator was melted and quenched between the faces by the learned potential PET-MAD, with every mass set to 25 u, under restraints that keep the channel whole, its back bonds free of anions, the anions apart and the film unpolarised. Then r²SCAN relaxed it for up to about eight steps at one k-point, with the channel's inner planes held, and lined up the two sides by the potentials at their atoms. The insulator's edges are medians over 6 cells of the glass alone, which PET-MAD quenched and r²SCAN relaxed. They are from PBE0 with 1/ε∞ of exact exchange, in one snapshot of PET-MAD's zero-point and 300 K vibrations. The channel's edges are HSE06's at r²SCAN's lattice, with the valence edge raised as spin–orbit coupling raises r²SCAN's. The code is our DFT code, but for the channel's lattice and spin–orbit shift and the glass's ε∞, which are VASP's.", "check_against_measurements": {"summary": "This method failed its check, against internal photoemission from one group on 12 channels and photoemission from seven groups on silicon. Between channels, a change in the insulator's conduction edge over the channel's valence edge was 0.68 eV off (root mean square), where 0.5 was allowed and predicting no change gives 0.70. A change of insulator was 0.69 eV off for electrons, against 0.64, and 0.87 for holes, against 0.92. Without silica, both were about twice as far off as predicting no change. Against internal photoemission, the conduction edges of insulators other than silica lay 0.5 eV too low on silicon, on average, and 0.5 eV too high on germanium. Barriers for holes were 0.7 eV too high on average, and Al₂O₃'s and HfO₂'s on silicon 0.9 to 2.3 eV too high. Nine of the alloy channels weren't compared, SiGe among them. The channel's gap, which the barrier for electrons subtracts, is unchecked, as are the density, the permittivity and the bonds.", "properties": {}}, "caveats": ["The potential feels no long-range field, and it sets where the ions near the interface end up, and so the interface's dipole. Melting eight pairs again in r²SCAN moved their mean barriers by up to 0.7 eV, and the standard errors leave that out.", "A stack has a gap if r²SCAN gives it over 0.3 eV at its one k-point. The others are averaged in, and the mean is unsound if they are the majority.", "By our own rule, a cell is partly crystallised if its cations' strongest Bragg peak is over half a perfect crystal's. Glassy ones have 0.15 to 0.4 of it, and some lie between.", "The hybrid's gaps of these glasses can miss those of real films by about 2 eV either way. Silica's is 9.9 eV against a measured 8.9 (Afanas'ev and Stesmans, 2000)."], "this_stack": {"electron_barrier_ev": -1.026, "hole_barrier_ev": 2.495, "r2scan_gap_at_one_k_point_ev": 0.236}, "mean_of_all_stacks": {"electron_barrier_ev": -1.061, "hole_barrier_ev": 2.53, "percent_with_a_gap": 60.0}, "partly_crystallised": false, "strongest_bragg_peak_of_the_cations": 0.226, "mean_atom_of_the_channel_faces": {"bonds_to_insulator_anions": 2.5, "bonds_to_insulator_cations": 0.312, "bonds_along_the_face": 0.125, "share_with_under_four_bonds": 0.0}, "largest_force_left_ev_angstrom": 0.047, "quench_ps": 13.8, "structure_from_learned_potential": {"lattice_angstrom": [[11.81, 0.0, 0.0], [0.0, 11.81, 0.0], [0.0, 0.0, 34.203]], "sites_fractional": [["In", 0.0226, 0.0191, 0.4291], ["In", 0.2362, 0.2437, 0.4286], ["In", 0.0148, 0.5321, 0.4382], ["In", 0.2531, 0.7752, 0.4428], ["In", 0.4926, 0.008, 0.4304], ["In", 0.7213, 0.2644, 0.436], ["In", 0.4597, 0.4802, 0.4301], ["In", 0.7806, 0.6732, 0.4525], ["P", 0.1144, 0.3851, 0.3925], ["P", 0.3711, 0.1307, 0.3856], ["P", 0.1317, 0.8772, 0.3875], ["P", 0.3627, 0.6358, 0.393], ["P", 0.6186, 0.387, 0.3876], ["P", 0.8645, 0.1306, 0.3945], ["P", 0.6299, 0.8693, 0.3948], ["P", 0.8786, 0.6301, 0.3885], ["In", 0.9928, 0.2504, 0.3481], ["In", 0.2521, 0.0003, 0.3442], ["In", 0.0023, 0.7568, 0.3458], ["In", 0.248, 0.5031, 0.3472], ["In", 0.502, 0.252, 0.3448], ["In", 0.7436, 0.9938, 0.349], ["In", 0.5046, 0.7561, 0.3491], ["In", 0.7529, 0.5052, 0.3457], ["P", 0.125, 0.125, 0.3021], ["P", 0.375, 0.375, 0.3021], ["P", 0.125, 0.625, 0.3021], ["P", 0.375, 0.875, 0.3021], ["P", 0.625, 0.125, 0.3021], ["P", 0.875, 0.375, 0.3021], ["P", 0.625, 0.625, 0.3021], ["P", 0.875, 0.875, 0.3021], ["In", 0.0, 0.0, 0.259], ["In", 0.25, 0.25, 0.259], ["In", 0.0, 0.5, 0.259], ["In", 0.25, 0.75, 0.259], ["In", 0.5, 0.0, 0.259], ["In", 0.75, 0.25, 0.259], ["In", 0.5, 0.5, 0.259], ["In", 0.75, 0.75, 0.259], ["P", 0.125, 0.375, 0.2158], ["P", 0.375, 0.125, 0.2158], ["P", 0.125, 0.875, 0.2158], ["P", 0.375, 0.625, 0.2158], ["P", 0.625, 0.375, 0.2158], ["P", 0.875, 0.125, 0.2158], ["P", 0.625, 0.875, 0.2158], ["P", 0.875, 0.625, 0.2158], ["In", 0.0, 0.25, 0.1726], ["In", 0.25, 0.0, 0.1726], ["In", 0.0, 0.75, 0.1726], ["In", 0.25, 0.5, 0.1726], ["In", 0.5, 0.25, 0.1726], ["In", 0.75, 0.0, 0.1726], ["In", 0.5, 0.75, 0.1726], ["In", 0.75, 0.5, 0.1726], ["P", 0.125, 0.125, 0.1295], ["P", 0.375, 0.375, 0.1295], ["P", 0.125, 0.625, 0.1295], ["P", 0.375, 0.875, 0.1295], ["P", 0.625, 0.125, 0.1295], ["P", 0.875, 0.375, 0.1295], ["P", 0.625, 0.625, 0.1295], ["P", 0.875, 0.875, 0.1295], ["In", 0.0062, 0.9946, 0.0864], ["In", 0.2583, 0.244, 0.0866], ["In", 0.9999, 0.499, 0.0839], ["In", 0.2579, 0.7455, 0.0834], ["In", 0.5069, 0.9882, 0.0838], ["In", 0.7579, 0.2433, 0.0876], ["In", 0.494, 0.5076, 0.0851], ["In", 0.7489, 0.7512, 0.0873], ["P", 0.14, 0.373, 0.0451], ["P", 0.3774, 0.1162, 0.0408], ["P", 0.1261, 0.8691, 0.0426], ["P", 0.3929, 0.6342, 0.0349], ["P", 0.6301, 0.3763, 0.0496], ["P", 0.8864, 0.1251, 0.0448], ["P", 0.6306, 0.8595, 0.039], ["P", 0.8681, 0.628, 0.0452], ["In", 0.0054, 0.2603, 0.0016], ["In", 0.2269, 0.0144, 0.9993], ["In", 0.9913, 0.7469, 0.9986], ["In", 0.2412, 0.5157, 0.0021], ["In", 0.5321, 0.2331, 0.0093], ["In", 0.7692, 0.9885, 0.0043], ["In", 0.5481, 0.7309, 0.9778], ["In", 0.7547, 0.4837, 0.0025], ["In", 0.7218, 0.833, 0.5266], ["O", 0.0008, 0.0878, 0.5432], ["O", 0.1114, 0.0574, 0.6794], ["In", 0.6692, 0.2712, 0.5858], ["O", 0.3428, 0.5117, 0.8455], ["O", 0.3056, 0.9084, 0.6657], ["O", 0.3055, 0.1625, 0.8226], ["O", 0.3444, 0.2381, 0.6611], ["O", 0.1517, 0.1081, 0.8895], ["O", 0.1393, 0.3144, 0.8529], ["O", 0.8896, 0.6714, 0.9495], ["O", 0.6982, 0.0861, 0.5789], ["In", 0.0721, 0.1493, 0.6282], ["O", 0.3167, 0.2864, 0.5423], ["O", 0.3938, 0.7419, 0.8228], ["O", 0.5122, 0.3196, 0.6135], ["O", 0.8103, 0.4782, 0.6463], ["O", 0.0689, 0.5378, 0.8135], ["In", 0.8077, 0.0474, 0.8572], ["O", 0.786, 0.0025, 0.5113], ["In", 0.0842, 0.0985, 0.7388], ["Ga", 0.8491, 0.0357, 0.5615], ["O", 0.2135, 0.6995, 0.6842], ["O", 0.9002, 0.5239, 0.5689], ["O", 0.0286, 0.3582, 0.516], ["O", 0.8261, 0.7104, 0.7707], ["Ga", 0.8932, 0.3217, 0.9081], ["O", 0.2798, 0.4437, 0.9446], ["O", 0.5691, 0.1092, 0.9051], ["In", 0.2731, 0.6743, 0.5459], ["In", 0.8492, 0.2246, 0.7784], ["In", 0.323, 0.0228, 0.7823], ["O", 0.4403, 0.5879, 0.5627], ["O", 0.5496, 0.3434, 0.8147], ["Ga", 0.9836, 0.2397, 0.5451], ["Ga", 0.3046, 0.7321, 0.7262], ["O", 0.8286, 0.8868, 0.5747], ["O", 0.2685, 0.4466, 0.6102], ["In", 0.026, 0.6622, 0.8616], ["In", 0.2563, 0.5746, 0.9], ["O", 0.3437, 0.7381, 0.4966], ["In", 0.2976, 0.0785, 0.6787], ["In", 0.5834, 0.5738, 0.5252], ["O", 0.7646, 0.198, 0.83], ["In", 0.7581, 0.5614, 0.7459], ["In", 0.239, 0.914, 0.6032], ["In", 0.7772, 0.7906, 0.8242], ["O", 0.5572, 0.597, 0.637], ["O", 0.5767, 0.8694, 0.6357], ["O", 0.3624, 0.8688, 0.7466], ["O", 0.2025, 0.6701, 0.7619], ["O", 0.6237, 0.498, 0.8775], ["O", 0.6944, 0.9112, 0.8661], ["In", 0.371, 0.2045, 0.5927], ["In", 0.482, 0.8772, 0.6871], ["O", 0.8344, 0.9555, 0.6818], ["O", 0.5444, 0.8871, 0.5575], ["Ga", 0.2913, 0.829, 0.8507], ["O", 0.6285, 0.8831, 0.7377], ["O", 0.5356, 0.4565, 0.4842], ["In", 0.5916, 0.0585, 0.7491], ["O", 0.9147, 0.0712, 0.6172], ["O", 0.5976, 0.5048, 0.7294], ["O", 0.9684, 0.2783, 0.6612], ["O", 0.0481, 0.1078, 0.8031], ["O", 0.919, 0.4156, 0.9995], ["O", 0.6439, 0.7033, 0.4881], ["O", 0.1471, 0.5601, 0.5504], ["O", 0.109, 0.6155, 0.981], ["O", 0.3383, 0.9328, 0.4552], ["O", 0.2798, 0.9741, 0.5439], ["Ga", 0.156, 0.1607, 0.8375], ["In", 0.2025, 0.2872, 0.9148], ["O", 0.2326, 0.0935, 0.6115], ["O", 0.1933, 0.9369, 0.9447], ["O", 0.7458, 0.6683, 0.6958], ["In", 0.6017, 0.3443, 0.7561], ["O", 0.3852, 0.3193, 0.888], ["O", 0.0109, 0.7596, 0.8128], ["O", 0.8816, 0.7082, 0.6207], ["In", 0.7928, 0.8228, 0.7195], ["O", 0.9335, 0.9534, 0.8895], ["O", 0.9238, 0.9006, 0.9722], ["O", 0.9738, 0.7553, 0.7069], ["Ga", 0.5192, 0.5767, 0.6902], ["O", 0.5668, 0.1864, 0.4571], ["O", 0.891, 0.3831, 0.8578], ["In", 0.1826, 0.3944, 0.5555], ["O", 0.8225, 0.182, 0.9113], ["In", 0.9894, 0.5136, 0.9515], ["O", 0.5452, 0.2136, 0.5419], ["O", 0.7719, 0.2685, 0.4933], ["In", 0.9014, 0.8857, 0.6288], ["In", 0.0372, 0.9275, 0.8049], ["O", 0.5214, 0.3058, 0.9529], ["O", 0.3335, 0.7703, 0.5929], ["O", 0.8194, 0.4445, 0.9317], ["O", 0.3494, 0.3534, 0.4554], ["O", 0.8626, 0.5154, 0.4706], ["O", 0.7227, 0.9742, 0.9437], ["In", 0.4983, 0.6175, 0.8505], ["O", 0.4699, 0.8709, 0.9563], ["In", 0.4928, 0.4631, 0.9299], ["O", 0.62, 0.5558, 0.9658], ["O", 0.8552, 0.9486, 0.8071], ["O", 0.1331, 0.1335, 0.4612], ["In", 0.5099, 0.8188, 0.7823], ["Ga", 0.6956, 0.1287, 0.937], ["O", 0.0318, 0.3216, 0.9361], ["O", 0.0937, 0.7744, 0.5464], ["In", 0.0045, 0.3596, 0.7168], ["Ga", 0.2774, 0.0174, 0.9088], ["In", 0.7096, 0.3728, 0.8403], ["In", 0.4149, 0.8989, 0.5111], ["In", 0.5591, 0.9158, 0.9078], ["In", 0.5291, 0.2046, 0.6655], ["O", 0.0743, 0.2883, 0.5894], ["O", 0.6979, 0.2193, 0.6495], ["O", 0.9964, 0.3271, 0.7791], ["In", 0.1173, 0.8594, 0.6876], ["O", 0.6749, 0.1499, 0.9891], ["Ga", 0.5835, 0.9894, 0.5976], ["In", 0.2436, 0.5392, 0.7965], ["In", 0.4594, 0.2986, 0.4987], ["O", 0.8691, 0.7602, 0.4962], ["O", 0.936, 0.5239, 0.7276], ["O", 0.6629, 0.7526, 0.9261], ["O", 0.431, 0.6163, 0.91], ["O", 0.4875, 0.0506, 0.6994], ["Ga", 0.4556, 0.2075, 0.9165], ["O", 0.6624, 0.6919, 0.5669], ["O", 0.0961, 0.1246, 0.977], ["Ga", 0.0228, 0.7731, 0.4976], ["In", 0.2095, 0.532, 0.6607], ["O", 0.4863, 0.2675, 0.7222], ["In", 0.3267, 0.3391, 0.7146], ["O", 0.9302, 0.1787, 0.7261], ["O", 0.3777, 0.9314, 0.8811], ["O", 0.8482, 0.6986, 0.8722], ["O", 0.8496, 0.2861, 0.5717], ["O", 0.496, 0.9981, 0.7949], ["O", 0.0965, 0.9239, 0.746], ["In", 0.3781, 0.3251, 0.8265], ["In", 0.8375, 0.1381, 0.6715], ["O", 0.7009, 0.1895, 0.7447], ["In", 0.5114, 0.742, 0.597], ["O", 0.2598, 0.1348, 0.7382], ["In", 0.9086, 0.6139, 0.6722], ["In", 0.439, 0.4774, 0.6131], ["In", 0.1486, 0.0303, 0.5107], ["O", 0.617, 0.7053, 0.8141], ["In", 0.0184, 0.6523, 0.5827], ["In", 0.742, 0.5967, 0.9139], ["O", 0.3179, 0.3964, 0.7741], ["In", 0.0155, 0.6675, 0.7604], ["O", 0.4769, 0.085, 0.618], ["O", 0.1963, 0.726, 0.8747], ["O", 0.1669, 0.4107, 0.7044], ["O", 0.5564, 0.9716, 0.4861], ["In", 0.0313, 0.0133, 0.9349], ["In", 0.6526, 0.1121, 0.5067], ["Ga", 0.0224, 0.3928, 0.8271], ["O", 0.2125, 0.9371, 0.8225], ["O", 0.0461, 0.5443, 0.6362], ["O", 0.4596, 0.7084, 0.7121], ["O", 0.0803, 0.8608, 0.6278], ["O", 0.0799, 0.5341, 0.8982], ["In", 0.7457, 0.5777, 0.6019], ["O", 0.3874, 0.49, 0.6798], ["O", 0.6803, 0.4495, 0.5588], ["In", 0.8259, 0.8355, 0.9214], ["O", 0.1004, 0.6741, 0.4631], ["In", 0.8401, 0.4188, 0.521], ["In", 0.9393, 0.3966, 0.6149], ["O", 0.7583, 0.4074, 0.7809], ["O", 0.3248, 0.1467, 0.9367], ["O", 0.0608, 0.9144, 0.4777]]}, "structure_after_r2scan": {"lattice_angstrom": [[11.81, 0.0, 0.0], [0.0, 11.81, 0.0], [0.0, 0.0, 34.203]], "sites_fractional": [["In", 0.019, 0.0107, 0.4288], ["In", 0.2312, 0.2367, 0.4257], ["In", 0.0104, 0.5249, 0.4376], ["In", 0.2482, 0.7682, 0.4414], ["In", 0.4929, 0.997, 0.4292], ["In", 0.7173, 0.2523, 0.4344], ["In", 0.4575, 0.4728, 0.4281], ["In", 0.7792, 0.6624, 0.452], ["P", 0.1112, 0.382, 0.3917], ["P", 0.3709, 0.1243, 0.3854], ["P", 0.1298, 0.8733, 0.3871], ["P", 0.3628, 0.6327, 0.3929], ["P", 0.6182, 0.3828, 0.3874], ["P", 0.8629, 0.1252, 0.3943], ["P", 0.6322, 0.8637, 0.3946], ["P", 0.878, 0.6258, 0.3882], ["In", 0.9906, 0.2471, 0.3476], ["In", 0.2499, 0.9979, 0.3437], ["In", 0.0003, 0.7542, 0.3453], ["In", 0.247, 0.5013, 0.3471], ["In", 0.4994, 0.249, 0.3446], ["In", 0.7413, 0.9909, 0.3483], ["In", 0.5041, 0.7542, 0.3487], ["In", 0.7513, 0.5025, 0.3453], ["P", 0.125, 0.125, 0.3021], ["P", 0.375, 0.375, 0.3021], ["P", 0.125, 0.625, 0.3021], ["P", 0.375, 0.875, 0.3021], ["P", 0.625, 0.125, 0.3021], ["P", 0.875, 0.375, 0.3021], ["P", 0.625, 0.625, 0.3021], ["P", 0.875, 0.875, 0.3021], ["In", 0.0, 0.0, 0.259], ["In", 0.25, 0.25, 0.259], ["In", 0.0, 0.5, 0.259], ["In", 0.25, 0.75, 0.259], ["In", 0.5, 0.0, 0.259], ["In", 0.75, 0.25, 0.259], ["In", 0.5, 0.5, 0.259], ["In", 0.75, 0.75, 0.259], ["P", 0.125, 0.375, 0.2158], ["P", 0.375, 0.125, 0.2158], ["P", 0.125, 0.875, 0.2158], ["P", 0.375, 0.625, 0.2158], ["P", 0.625, 0.375, 0.2158], ["P", 0.875, 0.125, 0.2158], ["P", 0.625, 0.875, 0.2158], ["P", 0.875, 0.625, 0.2158], ["In", 0.0, 0.25, 0.1726], ["In", 0.25, 0.0, 0.1726], ["In", 0.0, 0.75, 0.1726], ["In", 0.25, 0.5, 0.1726], ["In", 0.5, 0.25, 0.1726], ["In", 0.75, 0.0, 0.1726], ["In", 0.5, 0.75, 0.1726], ["In", 0.75, 0.5, 0.1726], ["P", 0.125, 0.125, 0.1295], ["P", 0.375, 0.375, 0.1295], ["P", 0.125, 0.625, 0.1295], ["P", 0.375, 0.875, 0.1295], ["P", 0.625, 0.125, 0.1295], ["P", 0.875, 0.375, 0.1295], ["P", 0.625, 0.625, 0.1295], ["P", 0.875, 0.875, 0.1295], ["In", 0.0092, 0.9921, 0.0855], ["In", 0.2582, 0.2435, 0.0869], ["In", 0.0014, 0.4981, 0.0851], ["In", 0.2568, 0.7467, 0.0826], ["In", 0.5059, 0.9893, 0.0843], ["In", 0.759, 0.2418, 0.0875], ["In", 0.4929, 0.5075, 0.0855], ["In", 0.75, 0.7507, 0.0874], ["P", 0.1346, 0.3686, 0.0448], ["P", 0.3779, 0.1169, 0.0407], ["P", 0.1323, 0.873, 0.0392], ["P", 0.3902, 0.6289, 0.0331], ["P", 0.6288, 0.3753, 0.0497], ["P", 0.8862, 0.122, 0.043], ["P", 0.6293, 0.8586, 0.0389], ["P", 0.8761, 0.6322, 0.0451], ["In", 0.0024, 0.2563, 0.0], ["In", 0.2395, 0.0171, 0.9936], ["In", 0.9993, 0.7465, 0.9963], ["In", 0.2359, 0.5074, 0.0013], ["In", 0.5309, 0.2331, 0.009], ["In", 0.7652, 0.988, 0.003], ["In", 0.5432, 0.733, 0.9808], ["In", 0.757, 0.4889, 0.0071], ["In", 0.7129, 0.8208, 0.5247], ["O", 0.9994, 0.0706, 0.5448], ["O", 0.0977, 0.0405, 0.6779], ["In", 0.6578, 0.2545, 0.5845], ["O", 0.3342, 0.4895, 0.8466], ["O", 0.2909, 0.8893, 0.6643], ["O", 0.2901, 0.1474, 0.8169], ["O", 0.3271, 0.2249, 0.6626], ["O", 0.154, 0.0918, 0.8881], ["O", 0.1203, 0.2967, 0.8514], ["O", 0.8899, 0.6703, 0.9478], ["O", 0.6853, 0.0728, 0.5761], ["In", 0.0597, 0.1313, 0.6269], ["O", 0.2989, 0.2654, 0.5362], ["O", 0.3787, 0.7161, 0.819], ["O", 0.5032, 0.3017, 0.6104], ["O", 0.7997, 0.4623, 0.6459], ["O", 0.0581, 0.5212, 0.8108], ["In", 0.7985, 0.0377, 0.856], ["O", 0.7861, 0.9905, 0.5108], ["In", 0.0718, 0.0834, 0.7374], ["Ga", 0.8398, 0.0204, 0.5619], ["O", 0.203, 0.6813, 0.6824], ["O", 0.8914, 0.5055, 0.5681], ["O", 0.0169, 0.338, 0.5156], ["O", 0.811, 0.6954, 0.7703], ["Ga", 0.8818, 0.3163, 0.9054], ["O", 0.2555, 0.4224, 0.9448], ["O", 0.5594, 0.1009, 0.9034], ["In", 0.2664, 0.652, 0.5442], ["In", 0.8348, 0.2069, 0.7764], ["In", 0.3048, 0.0033, 0.7797], ["O", 0.432, 0.5709, 0.5604], ["O", 0.5361, 0.331, 0.8147], ["Ga", 0.9748, 0.2216, 0.5458], ["Ga", 0.2938, 0.7119, 0.7248], ["O", 0.8053, 0.8738, 0.576], ["O", 0.255, 0.4495, 0.606], ["In", 0.0166, 0.6461, 0.8602], ["In", 0.2455, 0.5511, 0.9013], ["O", 0.3329, 0.7296, 0.4965], ["In", 0.2841, 0.0617, 0.6753], ["In", 0.5787, 0.5576, 0.5238], ["O", 0.7488, 0.183, 0.8272], ["In", 0.7446, 0.5465, 0.7441], ["In", 0.2237, 0.8923, 0.6025], ["In", 0.7648, 0.7793, 0.8238], ["O", 0.5428, 0.5774, 0.6352], ["O", 0.5654, 0.8503, 0.6347], ["O", 0.351, 0.8494, 0.7447], ["O", 0.1921, 0.6474, 0.7594], ["O", 0.6162, 0.4877, 0.8776], ["O", 0.6845, 0.9027, 0.864], ["In", 0.3625, 0.1432, 0.5737], ["In", 0.47, 0.8583, 0.6861], ["O", 0.8203, 0.9373, 0.6809], ["O", 0.5393, 0.8682, 0.5565], ["Ga", 0.2811, 0.8063, 0.8485], ["O", 0.6123, 0.8708, 0.736], ["O", 0.5311, 0.4423, 0.4827], ["In", 0.5683, 0.0522, 0.7453], ["O", 0.9014, 0.0531, 0.6166], ["O", 0.5862, 0.4859, 0.7264], ["O", 0.9525, 0.2601, 0.6605], ["O", 0.0391, 0.0909, 0.8019], ["O", 0.9134, 0.4117, 0.9972], ["O", 0.6398, 0.6887, 0.4869], ["O", 0.1342, 0.5426, 0.5447], ["O", 0.1092, 0.61, 0.9769], ["O", 0.339, 0.9237, 0.4543], ["O", 0.2922, 0.9881, 0.5417], ["Ga", 0.1462, 0.1464, 0.8365], ["In", 0.1824, 0.2655, 0.9165], ["O", 0.2195, 0.0708, 0.6095], ["O", 0.1832, 0.9199, 0.943], ["O", 0.7367, 0.6549, 0.6945], ["In", 0.5874, 0.3288, 0.7554], ["O", 0.3482, 0.2765, 0.8872], ["O", 0.0024, 0.7428, 0.8109], ["O", 0.8728, 0.6902, 0.6188], ["In", 0.7786, 0.8086, 0.72], ["O", 0.9274, 0.9496, 0.8881], ["O", 0.9217, 0.9002, 0.9709], ["O", 0.9643, 0.7393, 0.7067], ["Ga", 0.5029, 0.5554, 0.6881], ["O", 0.5635, 0.17, 0.4551], ["O", 0.877, 0.3699, 0.854], ["In", 0.1728, 0.3774, 0.5543], ["O", 0.8061, 0.1787, 0.9066], ["In", 0.9835, 0.5071, 0.9504], ["O", 0.5235, 0.1891, 0.5385], ["O", 0.7595, 0.2542, 0.4931], ["In", 0.8879, 0.8666, 0.6285], ["In", 0.026, 0.9115, 0.8042], ["O", 0.5068, 0.2988, 0.9509], ["O", 0.326, 0.7597, 0.5884], ["O", 0.816, 0.4424, 0.9278], ["O", 0.3466, 0.3459, 0.4517], ["O", 0.8573, 0.5027, 0.47], ["O", 0.7174, 0.9696, 0.942], ["In", 0.4867, 0.6017, 0.851], ["O", 0.4613, 0.8649, 0.9547], ["In", 0.5089, 0.4625, 0.9328], ["O", 0.6252, 0.5547, 0.9672], ["O", 0.8455, 0.9346, 0.8057], ["O", 0.1301, 0.1259, 0.4593], ["In", 0.4983, 0.8073, 0.7822], ["Ga", 0.6857, 0.1232, 0.9349], ["O", 0.0152, 0.3096, 0.934], ["O", 0.0892, 0.7616, 0.5475], ["In", 0.9898, 0.3432, 0.7152], ["Ga", 0.2751, 0.9918, 0.9072], ["In", 0.6977, 0.358, 0.8394], ["In", 0.4142, 0.8841, 0.5094], ["In", 0.5546, 0.9069, 0.9071], ["In", 0.5063, 0.1917, 0.6611], ["O", 0.0657, 0.2739, 0.5898], ["O", 0.6799, 0.1955, 0.6482], ["O", 0.9812, 0.3097, 0.7764], ["In", 0.1073, 0.8418, 0.6872], ["O", 0.6697, 0.1476, 0.9869], ["Ga", 0.578, 0.9696, 0.597], ["In", 0.2372, 0.5282, 0.7982], ["In", 0.4536, 0.2843, 0.4941], ["O", 0.866, 0.7496, 0.4965], ["O", 0.9226, 0.5079, 0.7262], ["O", 0.6578, 0.7486, 0.9263], ["O", 0.4209, 0.5977, 0.9102], ["O", 0.4716, 0.0329, 0.6946], ["Ga", 0.4405, 0.1906, 0.918], ["O", 0.6544, 0.6729, 0.5658], ["O", 0.1065, 0.132, 0.9705], ["Ga", 0.0204, 0.7657, 0.4978], ["In", 0.1996, 0.5114, 0.6606], ["O", 0.4748, 0.2411, 0.7233], ["In", 0.3105, 0.3124, 0.7168], ["O", 0.9157, 0.1564, 0.7249], ["O", 0.3716, 0.9064, 0.8778], ["O", 0.8409, 0.6906, 0.8708], ["O", 0.8399, 0.2674, 0.5716], ["O", 0.479, 0.9858, 0.7917], ["O", 0.09, 0.9095, 0.7453], ["In", 0.3644, 0.3066, 0.8269], ["In", 0.8211, 0.1203, 0.6712], ["O", 0.689, 0.1743, 0.7421], ["In", 0.5026, 0.7228, 0.5955], ["O", 0.2467, 0.1193, 0.7355], ["In", 0.899, 0.5998, 0.6712], ["In", 0.4266, 0.4548, 0.6106], ["In", 0.149, 0.0277, 0.5092], ["O", 0.6035, 0.696, 0.8153], ["In", 0.0112, 0.6328, 0.5812], ["In", 0.7395, 0.5943, 0.9139], ["O", 0.3077, 0.3832, 0.7741], ["In", 0.0051, 0.6475, 0.7597], ["O", 0.4636, 0.0633, 0.6139], ["O", 0.1894, 0.7009, 0.8722], ["O", 0.1532, 0.3884, 0.7029], ["O", 0.5606, 0.9521, 0.4854], ["In", 0.0293, 0.0067, 0.9341], ["In", 0.6489, 0.0971, 0.5053], ["Ga", 0.01, 0.3764, 0.8242], ["O", 0.2017, 0.9145, 0.8209], ["O", 0.036, 0.5268, 0.6354], ["O", 0.4464, 0.6883, 0.7092], ["O", 0.0666, 0.8424, 0.6276], ["O", 0.0675, 0.5171, 0.8959], ["In", 0.7356, 0.5587, 0.6007], ["O", 0.3743, 0.4659, 0.6787], ["O", 0.6723, 0.4299, 0.5576], ["In", 0.8229, 0.8312, 0.9216], ["O", 0.0951, 0.668, 0.4624], ["In", 0.8342, 0.4017, 0.5195], ["In", 0.9286, 0.3796, 0.6146], ["O", 0.743, 0.394, 0.7792], ["O", 0.3321, 0.1021, 0.9412], ["O", 0.0627, 0.9062, 0.4783]]}, "definitions": "The barrier for holes is the channel's valence edge less the insulator's, and that for electrons is the insulator's conduction edge less the channel's. By our own rule, the glass's valence edge passes over one filled level for every 20 anions, which in oxides usually puts it 0.2 to 0.7 eV under the highest, and with nitrogen can put it further. Its conduction edge passes over up to as many empty levels that are spread over fewer than ten atoms.", "run_times": ["r²SCAN and HSE06 on the channel's crystal in our DFT code (8 atoms): 28 s on 16 vCPUs (AMD EPYC).", "melt, quench and vibrations of the glass with PET-MAD, 6 runs (115 atoms): 1,125 to 2,936 s each on 4 vCPUs (AMD EPYC, Intel Xeon).", "r²SCAN relaxation of the glass in our DFT code, 6 runs (115 atoms): 161 to 411 s each on 16 vCPUs (AMD EPYC, Intel Xeon).", "levels of the glass in our DFT code, once with HSE06 and twice with dielectric-dependent PBE0, 6 runs (115 atoms): 314 to 656 s each on 16 vCPUs (AMD EPYC, Intel Xeon).", "melt and quench of the insulator on the channel with PET-MAD, 10 runs (265 atoms): 1,167 to 1,641 s each on 16 vCPUs (AMD EPYC).", "r²SCAN relaxation of the stack in our DFT code, 10 runs (265 atoms): 251 to 533 s each on 16 vCPUs (AMD EPYC, Intel Xeon)."]}